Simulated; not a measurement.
{"formula": "La2Ag2O2TeSe", "space_group": "P4mm", "property": "effective masses", "method": {"name": "r²SCAN without spin–orbit coupling or phonons, as the bare bands' conductivity masses, averaged over each edge's carriers at 300 K", "program": "The DFT code and BoltzTraP2 26.3.1", "known_error": "In our tests against HSE06 with spin–orbit coupling, r²SCAN's mean masses were 8% off for the electrons of 12 semiconductors and 13% off for the holes of nine, which were mostly too light."}, "notes": ["A carrier's mass is the harmonic mean over directions.", "The distance to the next band is the least at one k-point, among the states within 0.1 eV of the edge.", "Spin–orbit coupling on its heavy atoms can change the masses markedly.", "The remaining notes are on the crystal's structure and ground state.", "r²SCAN puts Cu's and Ag's filled d levels too high, so such a compound's gap is typically 0.6 to 1.1 eV too narrow, and can close.", "With spin–orbit coupling a gap in r²SCAN is usually too narrow, so it needn't be nearer the real one than the gap without."], "values": {"electron_mass_mₑ": 0.33, "electron_masses_by_direction_mₑ": {"in the ab plane": 0.32, "along c": 0.35}, "electron_density_of_states_mass_mₑ": 0.31, "effective_density_of_conduction_states_at_300_K_per_cm3": 4.4e+18, "conduction_bottom_at": "Γ", "distance_to_the_next_conduction_band_eV": 0.75, "hole_mass_mₑ": 0.57, "hole_masses_by_direction_mₑ": {"in the ab plane": 0.43, "along c": 1.6}, "hole_density_of_states_mass_mₑ": 1.8, "effective_density_of_valence_states_at_300_K_per_cm3": 6e+19, "valence_top_at": "Γ", "distance_to_the_next_valence_band_eV": 0.0}, "structure": {"cell": {"a": 4.183, "c": 9.701}, "sites": [["Ag", "2c", 0.5, 0, 0], ["La", "1a", 0, 0, 0.3555], ["La", "1b", 0.5, 0.5, 0.5995], ["O", "2c", 0.5, 0, 0.4788], ["Te", "1a", 0, 0, 0.7943], ["Se", "1b", 0.5, 0.5, 0.1888]], "relaxed_in": "r²SCAN", "starting_structure": "a calculated one from the Open Quantum Materials Database"}, "ground_state": {"method": "r²SCAN", "program": "dft", "energy_above_hull_meV_per_atom": 3, "magnetic_order": "none"}, "notes_on_the_results": {"notes": ["Two bands meet at the valence top."]}, "run_times": {"this_property": ["r²SCAN single point with band energies, 2 runs (8 atoms, 64 k-points): 12 s (bands at 40 k-points) and 23 s (bands at 120 k-points) on 4 vCPUs (AMD EPYC).", "r²SCAN single point with band energies, 4 runs (8 atoms, 64 k-points): from 12 s (bands at 247 k-points) to 17 s (bands at 320 k-points) on 16 vCPUs (AMD EPYC), summing to 57 s.", "BoltzTraP2, band interpolation and Boltzmann transport (8 atoms, 3 bands, 629 irreducible k-points): 22 s on 4 vCPUs (AMD EPYC).", "Together these used 19 vCPU-minutes."]}}